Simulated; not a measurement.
{"formula": "Mg3Si2O5(OH)4", "space_group": "P31m", "property": "large polarons", "method": {"name": "r²SCAN+rVV10, by Fröhlich's model and Feynman's solution of it, from the band masses, the Born charges and the vibrations at Γ, with the response to a field in r²SCAN", "program": "dft", "known_error": "In our tests on six simple semiconductors and halides, the electrons' coupling lay within 20% of the value that follows from measurements in five (listed by Devreese, arXiv:cond-mat/0004497) and was half of it in CuCl (whose measured phonon we took from memory), and holes, edges of d or f bands and compounds of Pb, Bi or Po weren't tested."}, "notes": ["Masses are in electron masses, at the polar phonons' energy from each band edge, and α is the Fröhlich coupling. The model leaves out short-range forces, which can trap a carrier whatever its α.", "The remaining notes are on the crystal's structure and ground state.", "The gap in r²SCAN+rVV10 is typically 20 to 30% too narrow, by our tests."], "caution": "Some of these results are doubtful; see the notes after them.", "values": {"electron_frohlich_coupling": 1.95, "electron_polaron_binding_meV": 182, "electron_polaron_mass_m_e": 0.75, "hole_frohlich_coupling": 5.84, "hole_polaron_binding_meV": null, "hole_polaron_mass_m_e": null, "mean_longitudinal_polar_phonon_meV": 91}, "structure": {"cell": {"a": 5.302, "c": 7.216}, "sites": [["Mg", "3c", 0.3316, 0, 0], ["H", "1a", 0, 0, 0.2891], ["H", "3c", 0.6527, 0, 0.7329], ["Si", "2b", "1/3", "2/3", 0.3837], ["O", "1a", 0, 0, 0.1562], ["O", "2b", "1/3", "2/3", 0.1629], ["O", "3c", 0.5076, 0, 0.4675], ["O", "3c", 0.6656, 0, 0.8657]], "relaxed_in": "r²SCAN+rVV10", "starting_structure": "a measured one from the Crystallography Open Database"}, "ground_state": {"method": "r²SCAN+rVV10", "program": "dft", "energy_above_hull_meV_per_atom": 0, "magnetic_order": "none"}, "notes_on_the_results": {"notes": ["ε∞ is 2.45 and ε₀ is 5.31, and 1/ε∞ − 1/ε₀, as a mean over directions, is 0.218. The longitudinal polar modes that screen most lie between 62 and 136 meV.", "Electrons, at Γ: the conductivity mass is 0.52, and α uses ⟨√m⟩² = 0.52. Summed over the polar modes, α is 1.95, and with a mean phonon of 91 meV the length √(ħ/2mω) is 9.0 Å. The polaron is bound by 182 meV, and its mass is 0.75.", "Holes, at A: the conductivity mass is 5.0, and α uses ⟨√m⟩² = 5.0, over 2 bands. Summed over the polar modes, α is 5.84, and with a mean phonon of 90 meV the length √(ħ/2mω) is 2.9 Å. The polaron is bound by 582 meV, and its mass is 130. With the band's anisotropy, the coupling is taken to add to the polaron's mass as α = 7.69 would in a round band. The bands' mixing, which is left out, would make the polaron heavier. By direction and band, the masses run from about 0.79 to 220 or more, so one mass stands for them only roughly. The polaron's binding and mass count as no value, since so strongly coupled a carrier may well trap itself and hop, which a large polaron's model doesn't describe."]}, "run_times": {"this_property": ["r²SCAN+rVV10 finite-difference Γ-point phonons with their ground state (18 atoms, 81 k-points): 48 s on 16 vCPUs (AMD EPYC).", "r²SCAN DFPT permittivity and Born charges with their ground state (18 atoms, 81 k-points, further k-points of its own for the field's response): 11 s on 4 vCPUs (AMD EPYC 9R45).", "r²SCAN+rVV10 single point with band energies, 2 runs (18 atoms, 81 k-points, bands at 56 k-points): 7 to 11 s each on 16 vCPUs (Intel Xeon).", "Together these used 18 vCPU-minutes."]}}